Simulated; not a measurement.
{"formula": "FeB", "space_group": "Cmcm", "property": "thermal expansion", "method": {"name": "the quasi-harmonic approximation to first order (Grüneisen's relation), by finite displacements in r²SCAN", "program": "The DFT code for the forces and stresses, with our own scripts for the phonons and their sums", "known_error": "In our test of r²SCAN on 24 metals, mostly elements, the mean coefficient near 300 K was typically 10% from the measured one, and nine in ten were within 27%, while along an axis r²SCAN and PBEsol differed by up to 7 × 10⁻⁶/K in seven metals, and by 17 in a layered one."}, "notes": ["The phonons are frozen waves at 6 special wavevectors, in supercells of up to 24 atoms, with the crystal pulled and pushed by up to 0.8%.", "The modes and the stiffness are kept as at 0 K, so above 300 K a real crystal's coefficient usually rises further than these do.", "The full quasi-harmonic approximation, which lets the crystal soften as it swells and here, as a simplification, takes each frequency as a straight line in the strain, is no surer than the first order.", "In our test, a finer set of wavevectors typically moved the Grüneisen parameter of a group of modes by under 0.1, but by up to 0.4, and its mean frequency by up to 6%.", "The listed modes are at the volume of 0 K, and their Grüneisen parameters are for pressure from all sides. A single mode's is less sure than a group's, above all at a low frequency.", "In a metal the axes are much less sure than their mean.", "Left out are defects, melting and other changes of phase, and any anharmonicity beyond the modes' shift with strain.", "The spins are held in their order of 0 K at every temperature, so the change of volume as that order is lost, as in Invar, is left out too, as is their heat capacity.", "Heat's excitation of an ion's low-lying d or f levels isn't calculated, so where such levels are unequally filled the axes can be far off.", "In our test of r²SCAN on magnetic metals, the mean coefficient was 1% too high for Fe, 18% too high for Co, 19% too low for Ni (against values from memory), and 2.4 times the measured one for Cr, which is near its Néel point.", "A mean coefficient is over the directions, and at one temperature unless a range is named. The bulk moduli are Reuss's bound. Those at 0 and 300 K are the static lattice's at those temperatures' volumes, so they have only the softening that comes from swelling. The modes are grouped by frequency, and their Grüneisen parameters are weighted by heat capacity. Those, the thermal pressures and any compliances are at the volume of 0 K with zero-point motion, and the mean coefficient is the thermal pressure over three times the modulus there.", "Wavevectors q are in the reciprocal axes of the conventional cell. After ≡ comes the shortest equivalent one.", "The remaining notes are on the crystal's structure and ground state.", "r²SCAN can give a metal moments that are too large, or that the real one lacks, and can choose the wrong order."], "values": {"mean_linear_expansion_at_300_K_1e-6_per_K": 7.3, "expansion_by_axis_at_300_K_1e-6_per_K": {"a": 8.3, "b": 4.9, "c": 8.7}, "thermal_pressure_by_axis_at_300_K_MPa_per_K": {"a": 5.3, "b": 4.7, "c": 6.2}, "compliances_at_0_K_per_TPa": {"S11": 3.09, "S22": 2.42, "S33": 2.44, "S12": -0.69, "S13": -0.8, "S23": -0.45}, "mean_linear_expansion_by_temperature_1e-6_per_K": {"100 K": 2.4, "200 K": 5.5, "300 K": 7.3, "400 K": 8.2, "500 K": 8.8, "700 K": 9.3, "1000 K": 9.6, "1300 K": 9.8}, "mean_linear_expansion_from_300_to_1000_K_1e-6_per_K": 9.0, "fully_quasi_harmonic_expansion_at_300_K_1e-6_per_K": 7.5, "mean_gruneisen_parameter_at_300_K": 1.44, "mean_frequency_by_half_of_the_modes_cm-1": {"lower": 230, "upper": 589}, "gruneisen_parameter_by_half_of_the_modes": {"lower": 1.5, "upper": 1.4}, "part_of_mean_expansion_by_half_of_the_modes_1e-6_per_K": {"lower": 4.7, "upper": 2.6}, "thermal_pressure_at_300_K_MPa_per_K": 5.4, "zero_point_swelling_percent_of_volume": 0.84, "volume_at_300_K_Å3_per_atom": 8.15, "density_at_300_K_g_per_cm3": 6.79, "static_bulk_modulus_GPa": 254, "bulk_modulus_at_0_K_GPa": 246, "bulk_modulus_at_300_K_GPa": 242, "heat_capacity_at_constant_pressure_at_300_K_J_per_K_mol_atoms": 18.5, "specific_heat_at_300_K_J_per_g_K": 0.554, "electrons_part_of_heat_capacity_J_per_K_mol_atoms": 0.3, "calculated_wavevectors": [{"at": "q = (0, 0, 1/6)", "percent_of_zone": 16.7, "modes_as_cm-1_and_gruneisen_parameter": [[96, 1.3], [99, 1.7], [145, 1.4], [238, 2.31], [254, 1.81], [312, 1.8], [506, 1.35], [512, 1.59], [529, 1.31], [541, 1.49], [655, 1.34], [816, 1.09]]}, {"at": "q = (0, 1, 1/6)", "percent_of_zone": 16.7, "modes_as_cm-1_and_gruneisen_parameter": [[184, 1.5], [187, 1.72], [203, 1.59], [211, 1.63], [269, 2.05], [287, 1.75], [465, 1.57], [503, 1.51], [525, 1.26], [536, 1.54], [654, 1.22], [805, 1.02]]}, {"at": "q = (0, 0, 1/2)", "percent_of_zone": 8.3, "modes_as_cm-1_and_gruneisen_parameter": [[213, 0.31], [213, 0.31], [228, 1.83], [228, 1.83], [238, 1.24], [238, 1.24], [497, 1.28], [497, 1.28], [520, 1.4], [520, 1.4], [767, 1.08], [767, 1.08]]}, {"at": "q = (1, 0, 1/2) ≡ (0, 1, 1/2)", "percent_of_zone": 8.3, "modes_as_cm-1_and_gruneisen_parameter": [[198, 0.19], [198, 0.19], [225, 1.52], [225, 1.52], [299, 1.64], [299, 1.64], [513, 1.25], [513, 1.25], [529, 1.41], [529, 1.41], [767, 1.07], [767, 1.07]]}, {"at": "q = (1/2, 1/2, 1/6)", "percent_of_zone": 33.3, "modes_as_cm-1_and_gruneisen_parameter": [[216, 1.86], [224, 1.13], [225, 2.01], [244, 1.59], [273, 1.56], [277, 1.83], [469, 1.72], [487, 1.47], [557, 1.65], [576, 1.06], [633, 1.39], [788, 1.15]]}, {"at": "q = (1/2, 1/2, 1/2)", "percent_of_zone": 16.7, "modes_as_cm-1_and_gruneisen_parameter": [[209, 0.35], [209, 0.35], [258, 1.63], [258, 1.63], [280, 1.71], [280, 1.71], [479, 1.3], [479, 1.3], [553, 1.42], [553, 1.42], [747, 1.26], [747, 1.26]]}]}, "measured": ["Measured on FeB (Pnma): bulk modulus 248 GPa (powder, X-ray diffraction in a diamond anvil cell to 24 GPa).", "Measured on FeB (Pnma): density 6.75 g/cm³.", "Measured on FeB (orthorhombic, Pnma): heat capacity 50.2 J/(mol K) (298.15 K).", "Measured on FeB (Pnma): heat capacity 25.11 J/(K·mol of atoms) (298.15 K).", "Measured on FeB (Pnma): linear thermal expansion coefficient 9.5 10⁻⁶/K (approximate, up to about 100 C).", "Measured on FeB (Pnma): volume 8.23 Å³/atom (300 K, diffraction)."], "structure": {"cell": {"a": 2.905, "b": 7.593, "c": 2.922}, "sites": [["Fe", "4c", 0, 0.1457, 0.25], ["B", "4c", 0, 0.4336, 0.25]], "relaxed_in": "r²SCAN", "starting_structure": "a calculated one from the Materials Project"}, "ground_state": {"method": "r²SCAN", "program": "dft", "energy_above_hull_meV_per_atom": 0, "magnetic_order": "ferromagnetic"}, "notes_on_the_results": {"notes": ["The wavevectors were chosen by the learned potential PET-OMat, which gives 7.9 × 10⁻⁶/K for the mean coefficient at 300 K, on a structure that the potential relaxed and DFT didn't. In our tests such a set typically missed a denser one's mean coefficient by 1%, and one time in ten by 4%, and an axis by three times as much.", "No mode at these wavevectors has a negative Grüneisen parameter.", "In DFT the crystal has no imaginary mode at the wavevectors that were calculated for these numbers, near the volume that zero-point motion gives it. The electrons are smeared by 0.25 eV, which can hide an instability that comes from states near the Fermi level. The crystal is stable throughout the zone in the learned potential PET-OMat, on a structure that the potential relaxed and DFT didn't.", "A separate calculation of its harmonic spectrum, by frozen waves, found no imaginary mode at its own wavevectors."]}, "run_times": {"this_property": ["The learned potential PET-OMat, relaxation, and quasi-harmonic phonons in supercells (4-atom unit cell): 1.8 min on 4 vCPUs (AMD EPYC).", "r²SCAN single point, 20 runs (4 atoms, 4,160 k-points, spin-polarised): 26 to 43 s each on 4 vCPUs (AMD EPYC), summing to 13 min.", "r²SCAN single point, 84 runs (spin-polarised): from 10 s (8 atoms, 420 k-points) to 54 s (24 atoms, 160 k-points) on 16 vCPUs (AMD EPYC), summing to 38 min.", "Together these used 11 vCPU-hours."]}}